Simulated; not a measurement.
{"film": "amorphous In–Ga–Zn oxide (In:Ga:Zn = 2:2:1)", "defect": "one added H", "method": "Plane-wave PAW DFT in VASP 6.6.1, with the potentials In_d, Ga_d_GW, Zn, O and H, at 450 eV, in a periodic amorphous cell of about 72 metal atoms, made self-consistent at the one k-point (¼, ¼, ¼). Each run begins with a rough one in PBEsol, which in a charged cell gives a BRMIX warning, as it starts from neutral atoms. Every run is a single point at a structure that r²SCAN relaxed in our DFT code, in a cell that a learned potential had quenched. A defect's structure is a minimum from a search about one site. It needn't be the lowest there, nor its charge the stable one. The cell has one defect for about 100 O, and a uniform background cancels any charge. Its O are matched to the perfect film's by the least movement, which also names any vacant site, and a distance from the defect is from the nearest of that site and its H. r²SCAN and LAK are meta-GGAs, and HSE06 is a screened hybrid. A quadrupole coupling, as NMR sees it, is C_Q = eQV_zz/h, where V_zz is the largest principal value in size of the electric field gradient at the nucleus, with the atoms at rest and no spin. η is that tensor's asymmetry, from 0 to 1, and near 1 the sign of C_Q means little. Q is 2.85783 for ²H, −25.58 for ¹⁷O, 772 for ¹¹⁵In, 107 for ⁷¹Ga and 122 for ⁶⁷Zn, in mb (Pyykkö, Mol. Phys. 116, 1328, 2018), the last good to 8%. The cores are frozen, so their polarisation is left out. The atoms described are any H, any hydroxyl's O, the nearest metal to any H on metal and, where electrons are trapped, the nearby metal or pair of metals whose spheres gain most s electrons in r²SCAN. Beside an H, those must also match the metals that hold the electrons in our DFT code. If that leaves no O or no metal, the most changed one is added, which is that within 4 Å whose 1s level the defect moves most, up or down. In, Ga and Zn count as bonded to O within 2.65, 2.35 and 2.5 Å, and to H within 2.45, 2.2 and 2.25, and H to O within 1.3.", "film's_making": "The film is modelled by 8 cubic, periodic and stoichiometric cells of 168 atoms, with no surface and no hydrogen of their own. A learned potential cooled each from a melt, at 10 K/ps from 1,900 to 700 K, at no pressure. r²SCAN relaxed the cells to zero pressure, though a cube keeps a shear stress of about 1 GPa, and aged them: it put a vacancy (neutral, and +2) or a proton at each O, or a hydride beside each metal atom, relaxed, undid that and relaxed again, and kept any form that was over 0.04 eV lower with no O–O or metal–metal bond. A wider search can still find lower ones. A sputtered or ALD film isn't made so, and its structure may differ.", "known_errors": "Against PySCF's r²SCAN with all electrons in 11 small molecules, the gradients at In, Ga and Zn were on average 10 to 12% too small with the usual potentials, and 2 to 4% with semicore ones, which free the next s and p shells. With either they were about 4% too small at O, and 3% too large at H. In four cells of amorphous InGaZnO₄, semicore potentials raised In's by 10%, Ga's by 9% and Zn's by 4%. No value here is corrected for that. In five defects' cells with the usual potentials, a cutoff of 600 eV or four k-points moved an element's in r²SCAN by under 1% on average. No larger cell was tried, and no second code has repeated a film.", "lab_check": "Against seven measured couplings of Zn, Ga and O in crystalline oxides and hydroxides, r²SCAN's median miss was 20%, which misses our bar of 15%, LAK's 20% and HSE06's 18%. r²SCAN's were 20 to 26% too small at three Ga, 43% at the one Zn, and up to 17% too large at three O. With semicore potentials, which we tried afterwards, its median miss was 18%. We found none at In or H, or in a film.", "series": "Quadrupole couplings: added H atoms in amorphous In–Ga–Zn oxide (In:Ga:Zn = 2:2:1)", "cell": {"name": "cell 4, site 114", "atoms_with_no_defect": "In28 Ga28 Zn14 O98", "side_Å": 13.07, "film's_density_g/cm³": 5.88}, "charge": "−1", "hydrogen_is": "H on metal", "atoms_within_4_Å_of_the_defect_or_described_below,_by_their_numbers_in_this_cell,_xyz_in_Å": "H 168: 0.00 0.00 0.00; Ga 31: 1.10 0.36 1.06; Ga 47: 0.03 -0.05 -2.38; Zn 58: -1.96 1.49 -0.31; O 155: -1.40 1.06 -2.10; O 164: 0.36 0.07 2.76; O 92: 1.90 -0.14 -2.03; O 115: 1.50 2.17 0.97; O 73: 2.58 -0.79 1.21; O 99: 1.10 -2.65 -0.94; O 161: -2.69 0.64 1.23; Zn 66: -1.60 -0.14 2.59; O 133: -2.60 -1.22 -1.12; O 165: -0.41 -1.75 -2.98; O 96: -1.13 3.32 -0.19; In 21: 2.96 -1.71 -0.92; O 114: 0.28 -3.01 1.87; O 135: -2.30 -1.93 2.04; Ga 54: -3.26 -1.75 0.50; Zn 61: -1.69 -2.74 -1.98; In 11: -0.07 3.40 1.74; Ga 46: 0.44 -3.84 0.20; Ga 30: 2.81 2.84 -0.24", "about_this_form": ["This form came from a search for H on metal, which usually isn't the lowest at this charge: in r²SCAN a hydroxyl beside a metal–metal bond is often lower.", "The film doesn't go back once this defect is undone, so its changes include a lasting rearrangement."], "nuclei": [{"nucleus": "²H of atom 168", "is": "an H on metal", "neighbours_(and_how_many_O_each_metal_has)": "Ga at 1.57 Å (3 O); nearest O at 2.74 and 2.78 Å", "C_Q_MHz": {"r²SCAN": 0.074, "LAK": 0.077, "HSE06": 0.074}, "η": {"r²SCAN": 0.07, "LAK": 0.08, "HSE06": 0.08}}, {"nucleus": "¹⁷O of atom 99", "is": "the most changed O within 4 Å", "neighbours_(and_how_many_O_each_metal_has)": "Ga at 1.78 Å (4 O), Zn at 2.00 Å (5 O), In at 2.08 Å (6 O)", "from_the_defect_Å": 3.02, "in_the_perfect_film": "Ga at 1.82 Å (4 O), Ga at 1.97 Å (4 O), In at 2.13 Å (6 O), Zn at 2.30 Å (5 O)", "moved_from_there_Å": 0.22, "in_the_perfect_film_in_r²SCAN": {"C_Q_MHz": -3.65, "η": 0.64}, "C_Q_MHz": {"r²SCAN": -3.96, "LAK": -3.72, "HSE06": -4.15}, "η": {"r²SCAN": 0.98, "LAK": 0.97, "HSE06": 0.96}}, {"nucleus": "⁷¹Ga of atom 31", "is": "the nearest metal to an H on metal", "neighbours": "O at 1.86, 1.87 and 1.88 Å; H at 1.57 Å; nearest metal Zn at 3.14 Å", "from_the_defect_Å": 1.57, "in_the_perfect_film": "O at 1.84, 1.85, 1.85 and 1.87 Å; nearest metal Ga at 3.09 Å", "moved_from_there_Å": 0.14, "in_the_perfect_film_in_r²SCAN": {"C_Q_MHz": -9.9, "η": 0.57}, "C_Q_MHz": {"r²SCAN": -17.1, "LAK": -17.0, "HSE06": -17.4}, "η": {"r²SCAN": 0.7, "LAK": 0.7, "HSE06": 0.7}}], "other_atoms_within_4_Å": {"columns": "the atom (and its neighbours), its distance from the defect in Å, C_Q in MHz in the perfect film in r²SCAN, the same here in r²SCAN, LAK and HSE06, and η here in r²SCAN", "rows": ["Ga 47 (4 O) 2.39 31.0 26.7 27.2 27.9 0.81", "Zn 58 (4 O, was 5 O) 2.48 21.9 -29.9 -30.2 -31.2 0.88", "O 155 (InGaZn, was Ga2Zn) 2.74 6.12 -4.99 -4.78 -5.15 0.72", "O 164 (InGaZn) 2.78 4.11 3.92 3.64 4.09 0.50", "O 92 (In2Ga) 2.78 4.56 5.43 5.11 5.64 0.59", "O 115 (InGa2) 2.82 5.58 5.66 5.20 5.92 0.26", "O 73 (In3Ga) 2.96 2.63 2.21 2.06 2.35 0.23", "O 161 (GaZn2, was Ga2Zn2) 3.03 -2.97 3.87 3.58 4.01 0.81", "Zn 66 (4 O) 3.05 18.4 13.4 13.6 13.6 0.81", "O 133 (InGaZn, was InGaZn2) 3.08 -3.51 5.11 4.86 5.26 0.39", "O 165 (GaZn3) 3.48 -2.98 3.05 -2.91 3.16 0.96", "O 96 (InGaZn2) 3.51 1.45 2.24 2.22 2.23 0.17", "In 21 (6 O) 3.54 376 282 280 296 0.65", "O 114 (InGa2) 3.56 6.08 6.12 5.73 6.33 0.04", "O 135 (Ga2Zn) 3.63 4.81 5.04 4.65 5.22 0.62", "Ga 54 (4 O, was 5 O) 3.73 -11.8 -14.2 -14.3 -14.8 0.92", "Zn 61 (4 O, was 5 O) 3.77 -19.2 8.9 9.2 9.1 0.88", "In 11 (5 O) 3.82 -218 -200 -196 -212 0.65", "Ga 46 (4 O) 3.87 24.8 -26.1 -26.2 -27.2 0.62", "Ga 30 (4 O) 4.00 -12.7 -13.4 -13.5 -14.0 0.55"]}, "run_times": ["r²SCAN ground state, with core levels and field gradients, in VASP, 2 runs (168 to 169 atoms): 670 to 685 s each on 16 vCPUs (AMD EPYC, Intel Xeon).", "LAK ground state, with core levels and field gradients, in VASP (169 atoms): 751 s on 16 vCPUs (Intel Xeon).", "HSE06 ground state, with core levels and field gradients, in VASP (169 atoms): 4,035 s on 16 vCPUs (Intel Xeon)."]}